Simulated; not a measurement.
{"material": "amorphous SiO₂/largely crystalline HfO₂ with an oxide layer of 75% Ba and 25% Sr", "family": "dipole layers between amorphous silica and largely crystalline hafnia", "design": {"dopant": "Sr", "codopant": "Ba", "share": 75}, "added_cations_1e14_per_cm2": {"Ba": 5.44, "Sr": 1.81}, "method": "Learned potentials made this structure. NEP89 quenched the two films, and PET-MAD relaxed them, and then, with every mass set to 25 u, melted the middle of the stack at 5000 K, held it at 3200 K for 4.5 ps, cooled it to 1400 K in 9 ps and then to 100 K, and relaxed it. r²SCAN at 500 eV (PAW, Γ point, dipole correction) then relaxed it for up to 12 steps, towards 0.12 eV/Å. Atoms tagged 0 stayed where the potentials put them, and those tagged 2 moved as one body. The undoped stacks' and crystalline oxides' values were calculated beforehand in the DFT code, with the same PAW files. A threshold shift is the vacuum step of a blank, which is the same stack with a layer of HfO₂, less this stack's.", "check_against_measurements": "This method missed its check: for six elements, differences between mean shifts were 0.32 V off, where 0.25 was allowed and predicting no change gives 0.44. That supports a large change's direction, and not its size. The other quantities are unchecked. No measured shift was compared for Ba. Measured with Sr alone, in other stacks: the most negative of five caps of unknown dose (Kirsch et al., Applied Physics Letters, 2008), whose shifts were 0.25 to 0.6 V in size (Sivasubramani et al., VLSI Symposium 2007).", "limits": "There is no silicon channel, gate metal or fixed charge, and the layer was put at the interface by hand. The potentials have no explicit long-range electrostatics. PET-MAD's energies favour large dipoles more than r²SCAN's do, so it probably exaggerates differences between layers. The slab's free faces can set its gap. The melt's height is fixed by an assumed volume for each oxide, which the added thickness mostly repeats.", "note": "This is one small glass. Its step scatters from glass to glass by 0.6 to 1.2 V, depending on the layer, so only the mean of many is a prediction. A state's shares are as the DFT code divides it among the atoms, and another division would give other shares.", "zero_of_the_shifts": "The blank only adds HfO₂ to HfO₂, which should shift nothing, yet its vacuum step lies 0.26 ± 0.05 V from that of the stack with no layer, for an unknown cause. So the zero of these shifts is unsure by about that much, and those from the blank were mostly more negative than the measured ones.", "threshold_shift_of_all_cells_V": {"mean": -1.369, "standard_error": 0.078, "cells": 128, "mean_from_the_stack_with_no_layer": -1.104}, "r2SCAN": {"vacuum_step_hafnia_less_silica_eV": 0.446, "slab_gap_eV": 3.54, "highest_filled_state_shares": {"Si": 0.0, "O": 0.95, "Hf": 0.05, "Ba": 0.0, "Sr": 0.0}, "lowest_empty_state_shares": {"Si": 0.28, "O": 0.67, "Hf": 0.0, "Ba": 0.03, "Sr": 0.02}, "threshold_shift_V": -2.279, "largest_force_left_eV_per_angstrom": 0.081, "dopants": {"Ba": {"effective_coordination_number": 5.86, "oxygen_bond_angstrom": 2.712, "share_of_its_oxygens_on_Si": 0.56, "share_of_its_oxygens_on_Hf": 0.52}, "Sr": {"effective_coordination_number": 4.6, "oxygen_bond_angstrom": 2.465, "share_of_its_oxygens_on_Si": 0.62, "share_of_its_oxygens_on_Hf": 0.5}}, "Si_O_Si_bridges": 43, "oxygens_on_one_Si": 10, "O_O_bonds": 0}, "structure_from_the_learned_potentials": {"cell_angstrom": [10.5, 10.5, 30.0], "elements": "Si O O O O Si O Si O O O O O O O O Si O O O O Si Si O Si Si Si Si O O O O O O O O O Si O O O Si Si O O O Si O Si Si Si Si O O Si O O O O O O O Si Si O O Si Si O Si O O Hf O O O Hf O O Hf O Hf Hf Hf O O O Hf Hf Hf O O O O O O O O O O O Hf O Hf Hf O O O Hf Hf O Hf O Hf O O O O O Hf Hf O O O O O Hf O O O O Hf Hf O Hf O O O O O O O Hf Hf O Ba O O Ba Ba O Sr O Ba Sr O O O Ba Ba", "tags": "1111100110011010000000000111011101111111110010011001101101101011000000012121111111212112121212121221222211211111112122222122211122122111222212221111111111111111", "positions_angstrom": [[9.458, 8.5, 11.93], [7.506, 1.773, 13.667], [8.491, 8.581, 13.255], [0.256, 9.366, 12.393], [4.167, 0.496, 10.408], [8.188, 0.898, 7.055], [1.486, 5.811, 5.406], [1.614, 10.125, 11.77], [9.938, 7.035, 11.448], [5.612, 6.841, 7.402], [10.018, 4.666, 8.665], [7.509, 3.554, 11.448], [4.857, 6.95, 14.012], [2.063, 1.444, 8.026], [8.718, 9.165, 10.648], [3.98, 1.221, 6.077], [5.26, 0.381, 6.648], [0.76, 6.857, 7.721], [5.217, 0.581, 8.248], [10.128, 4.132, 6.159], [8.543, 2.496, 7.381], [6.962, 6.324, 8.201], [1.515, 7.2, 6.315], [6.756, 0.891, 6.243], [4.861, 9.972, 9.357], [0.919, 6.326, 11.586], [10.41, 1.955, 11.246], [7.572, 2.037, 12.107], [9.312, 0.175, 6.08], [1.082, 1.174, 12.045], [5.998, 5.601, 12.062], [2.074, 7.303, 12.0], [3.102, 7.544, 6.529], [9.912, 7.308, 15.183], [3.866, 1.942, 12.462], [2.921, 9.687, 12.519], [6.212, 9.311, 9.981], [0.622, 3.887, 13.328], [1.562, 10.159, 10.12], [0.039, 1.768, 9.637], [6.506, 5.43, 9.553], [4.816, 1.803, 11.192], [1.259, 4.335, 6.119], [4.125, 8.691, 8.663], [1.34, 5.68, 10.11], [7.865, 5.227, 7.335], [2.407, 1.551, 6.395], [5.848, 4.438, 14.418], [6.02, 5.864, 13.76], [0.943, 5.465, 8.542], [9.067, 4.085, 7.414], [7.741, 9.163, 9.377], [2.035, 0.925, 14.456], [0.387, 9.993, 7.945], [8.44, 7.73, 14.731], [8.961, 1.354, 11.618], [1.448, 0.438, 5.7], [6.3, 1.226, 11.494], [2.168, 3.436, 13.72], [7.754, 7.709, 8.634], [0.08, 3.424, 11.839], [8.077, 10.421, 8.4], [6.277, 4.479, 10.894], [3.035, 2.052, 13.838], [0.643, 8.482, 5.762], [5.111, 9.277, 6.323], [0.287, 9.986, 6.322], [4.492, 8.036, 7.207], [2.027, 2.975, 5.662], [0.948, 0.635, 8.946], [1.867, 4.512, 7.622], [0.765, 5.456, 12.985], [8.432, 9.766, 23.056], [8.836, 2.891, 20.858], [4.551, 9.759, 24.542], [0.801, 1.603, 19.736], [9.472, 0.948, 20.338], [2.255, 8.536, 18.891], [7.74, 0.903, 16.271], [2.5, 6.44, 19.0], [2.128, 6.222, 17.025], [9.606, 8.019, 20.363], [0.597, 1.004, 24.153], [4.218, 9.251, 18.569], [7.317, 1.017, 22.773], [7.684, 1.212, 19.22], [6.228, 9.729, 18.714], [5.849, 1.012, 24.166], [2.862, 0.878, 16.379], [3.189, 6.25, 23.062], [4.439, 9.938, 20.476], [1.742, 9.752, 24.58], [1.065, 4.341, 19.27], [4.552, 6.254, 24.543], [4.415, 7.275, 18.475], [1.744, 6.249, 24.58], [4.163, 1.98, 15.038], [6.997, 6.266, 24.594], [1.747, 2.751, 24.579], [8.645, 6.284, 20.945], [4.602, 4.509, 22.578], [0.6, 8.002, 24.157], [4.598, 1.007, 22.581], [0.599, 4.502, 24.156], [2.306, 2.783, 19.113], [2.224, 2.692, 17.048], [4.554, 2.761, 24.535], [3.62, 4.448, 18.767], [7.225, 3.293, 19.133], [1.162, 10.211, 18.694], [5.704, 2.383, 20.275], [6.103, 0.456, 20.6], [3.351, 6.032, 20.88], [9.939, 4.779, 20.377], [9.844, 1.016, 22.569], [8.865, 4.526, 18.716], [9.849, 8.011, 22.573], [4.602, 8.002, 22.584], [9.802, 9.766, 24.527], [5.848, 4.512, 24.168], [8.435, 6.265, 23.062], [0.236, 9.685, 20.458], [7.32, 8.014, 22.776], [6.997, 2.763, 24.588], [6.994, 9.763, 24.585], [8.141, 9.889, 20.97], [4.564, 4.404, 20.541], [8.74, 8.273, 18.599], [2.071, 1.002, 22.765], [9.803, 6.26, 24.535], [9.741, 0.268, 18.287], [8.433, 2.766, 23.057], [3.188, 9.753, 23.063], [2.968, 0.681, 18.52], [7.966, 10.078, 17.715], [1.284, 10.141, 16.626], [9.846, 4.514, 22.572], [2.075, 8.001, 22.772], [7.319, 4.519, 22.777], [2.071, 4.502, 22.767], [6.371, 4.91, 19.976], [9.805, 2.762, 24.529], [5.85, 8.009, 24.171], [3.187, 2.754, 23.058], [4.27, 9.912, 16.557], [4.06, 4.48, 16.233], [7.488, 6.424, 14.342], [0.495, 6.662, 19.877], [4.351, 7.715, 11.582], [0.036, 5.068, 16.723], [6.49, 3.77, 17.41], [7.664, 3.316, 15.403], [10.132, 3.467, 14.519], [6.856, 6.607, 18.169], [6.013, 0.045, 14.835], [7.699, 8.72, 15.819], [5.074, 3.349, 10.617], [3.201, 2.883, 20.93], [2.064, 7.941, 14.79], [9.944, 0.571, 14.7]]}, "structure_after_r2SCAN": {"cell_angstrom": [10.5, 10.5, 30.0], "elements": "Si O O O O Si O Si O O O O O O O O Si O O O O Si Si O Si Si Si Si O O O O O O O O O Si O O O Si Si O O O Si O Si Si Si Si O O Si O O O O O O O Si Si O O Si Si O Si O O Hf O O O Hf O O Hf O Hf Hf Hf O O O Hf Hf Hf O O O O O O O O O O O Hf O Hf Hf O O O Hf Hf O Hf O Hf O O O O O Hf Hf O O O O O Hf O O O O Hf Hf O Hf O O O O O O O Hf Hf O Ba O O Ba Ba O Sr O Ba Sr O O O Ba Ba", "tags": "1111100110011010000000000111011101111111110010011001101101101011000000012121111111212112121212121221222211211111112122222122211122122111222212221111111111111111", "positions_angstrom": [[9.412, 8.544, 11.89], [7.392, 1.828, 13.566], [8.37, 8.585, 13.14], [0.181, 9.427, 12.406], [4.123, 0.485, 10.38], [8.188, 0.898, 7.055], [1.486, 5.811, 5.406], [1.534, 10.191, 11.784], [9.902, 7.113, 11.329], [5.612, 6.841, 7.402], [10.018, 4.666, 8.665], [7.426, 3.632, 11.405], [4.793, 7.005, 13.96], [2.063, 1.444, 8.026], [8.719, 9.251, 10.612], [3.98, 1.221, 6.077], [5.26, 0.381, 6.648], [0.76, 6.857, 7.721], [5.217, 0.581, 8.248], [10.128, 4.132, 6.159], [8.543, 2.496, 7.381], [6.962, 6.324, 8.201], [1.515, 7.2, 6.315], [6.756, 0.891, 6.243], [4.861, 9.972, 9.357], [0.875, 6.413, 11.531], [10.343, 2.033, 11.144], [7.493, 2.106, 12.019], [9.312, 0.175, 6.08], [0.986, 1.243, 11.959], [5.913, 5.703, 11.96], [1.996, 7.423, 11.944], [3.102, 7.544, 6.529], [9.758, 7.413, 15.129], [3.793, 2.01, 12.353], [2.845, 9.81, 12.561], [6.207, 9.309, 9.973], [0.543, 3.968, 13.175], [1.53, 10.167, 10.129], [-0.003, 1.779, 9.546], [6.469, 5.438, 9.499], [4.754, 1.851, 11.101], [1.259, 4.335, 6.119], [4.125, 8.691, 8.663], [1.347, 5.712, 10.092], [7.865, 5.227, 7.335], [2.407, 1.551, 6.395], [5.721, 4.459, 14.233], [5.934, 5.912, 13.661], [0.943, 5.465, 8.542], [9.067, 4.085, 7.414], [7.733, 9.168, 9.367], [1.886, 1.119, 14.318], [0.387, 9.993, 7.945], [8.29, 7.803, 14.647], [8.89, 1.461, 11.52], [1.448, 0.438, 5.7], [6.247, 1.288, 11.359], [2.115, 3.591, 13.526], [7.754, 7.709, 8.634], [0.051, 3.524, 11.662], [8.077, 10.421, 8.4], [6.19, 4.535, 10.845], [2.941, 2.191, 13.71], [0.643, 8.482, 5.762], [5.111, 9.277, 6.323], [0.287, 9.986, 6.322], [4.492, 8.036, 7.207], [2.027, 2.975, 5.662], [0.948, 0.635, 8.946], [1.867, 4.512, 7.622], [0.643, 5.554, 12.912], [8.223, 9.985, 22.842], [8.629, 3.121, 20.646], [4.342, 9.978, 24.328], [0.597, 1.818, 19.537], [9.281, 1.171, 20.162], [2.036, 8.729, 18.681], [7.535, 1.028, 16.119], [2.287, 6.638, 18.825], [1.944, 6.385, 16.834], [9.409, 8.233, 20.183], [0.388, 1.224, 23.939], [4.011, 9.436, 18.422], [7.108, 1.236, 22.559], [7.489, 1.413, 19.051], [5.994, 9.962, 18.569], [5.639, 1.231, 23.953], [2.698, 1.073, 16.238], [2.98, 6.469, 22.848], [4.192, 10.148, 20.324], [1.533, 9.971, 24.367], [0.868, 4.553, 19.08], [4.342, 6.473, 24.33], [4.218, 7.472, 18.3], [1.534, 6.468, 24.367], [4.041, 2.126, 14.924], [6.787, 6.485, 24.381], [1.537, 2.97, 24.366], [8.429, 6.5, 20.717], [4.392, 4.728, 22.365], [0.39, 8.222, 23.944], [4.388, 1.226, 22.367], [0.389, 4.721, 23.943], [2.107, 2.993, 18.928], [2.027, 2.907, 16.853], [4.345, 2.98, 24.322], [3.43, 4.648, 18.564], [7.021, 3.484, 18.95], [0.957, 10.424, 18.516], [5.47, 2.579, 20.046], [5.856, 0.674, 20.446], [3.142, 6.241, 20.666], [9.718, 5.0, 20.169], [9.635, 1.236, 22.355], [8.67, 4.709, 18.49], [9.639, 8.23, 22.36], [4.392, 8.221, 22.37], [9.592, 9.985, 24.313], [5.639, 4.731, 23.955], [8.225, 6.484, 22.848], [0.038, 9.901, 20.262], [7.11, 8.233, 22.562], [6.788, 2.982, 24.375], [6.785, 9.982, 24.372], [7.953, 10.086, 20.761], [4.363, 4.613, 20.338], [8.539, 8.491, 18.418], [1.861, 1.221, 22.551], [9.594, 6.479, 24.321], [9.552, 0.498, 18.084], [8.223, 2.985, 22.844], [2.978, 9.972, 22.85], [2.771, 0.884, 18.342], [7.758, 10.28, 17.62], [1.108, 10.336, 16.444], [9.637, 4.733, 22.359], [1.866, 8.22, 22.558], [7.11, 4.738, 22.564], [1.862, 4.721, 22.553], [6.184, 5.096, 19.787], [9.596, 2.981, 24.315], [5.641, 8.228, 23.957], [2.978, 2.973, 22.845], [4.055, 10.054, 16.391], [3.909, 4.668, 16.057], [7.391, 6.446, 14.28], [0.286, 6.871, 19.677], [4.274, 7.88, 11.659], [-0.075, 5.094, 16.536], [6.283, 3.939, 17.222], [7.525, 3.426, 15.285], [10.045, 3.484, 14.328], [6.676, 6.791, 18.002], [5.839, 0.138, 14.726], [7.5, 8.82, 15.656], [5.002, 3.4, 10.526], [2.997, 3.097, 20.724], [1.894, 8.142, 14.874], [9.782, 0.68, 14.622]]}, "run_times": ["melt and quench of 2 cells with the learned potential PET-MAD, 64 runs (160 atoms): 3,698 to 8,943 s each on 4 vCPUs (AMD EPYC, Intel Xeon).", "r²SCAN relaxation, 128 runs (160 atoms): 133 to 767 s each on 16 vCPUs (AMD EPYC, Intel Xeon).", "HSE06 single point, 4 runs (160 atoms): 456 to 1,087 s each on 16 vCPUs (AMD EPYC, Intel Xeon)."]}